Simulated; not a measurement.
{"formula": "Nb2OsB2", "space_group": "P4/mnc", "property": "relaxed structure and formation energy", "method": {"name": "r²SCAN", "program": "dft", "known_error": "On alloys and other crystals with few anions or none in our tests, it missed measured formation enthalpies by 0.05 eV per atom and volumes by 1.5% on average. Its competing phases and elements may have used one too. Put on one zero, their energies agreed within 0.13 meV per atom in nine of ten, but about one magnetic run in fifty ended in another state."}, "notes": ["A learned potential took the relaxation's first steps, and DFT finished it. No distortion of lower symmetry was looked for, except any that an order of spins or orbitals brings, so the crystal may be unstable against one.", "The values with spin–orbit coupling rest on a further run, with no atom moved. All the others leave it out.", "The hull is built from a list of measured and predicted phases of these elements, in the same method. Most of those were relaxed by a learned potential and then loosely by DFT, which in a few left the potential's cell as it was.", "In our tests the cohesive energies of 22 transition metals missed by 0.4 eV per atom on average, and a compound carries its elements' errors in proportion.", "The states at the Fermi level are averaged over about 0.1 eV.", "The formation energy is relative to bcc Nb, hcp Os and α-rhombohedral B.", "Our list of phases has no other structure of this formula, so none was compared."], "values": {"formation_energy_eV_per_atom": -0.671, "energy_above_hull_meV_per_atom": 24, "cohesive_energy_eV_per_atom": 7.34, "band_gap_eV": 0.0, "states_at_fermi_level_per_eV_per_atom": 0.45, "unenhanced_sommerfeld_coefficient_mJ_per_K2_per_mol_of_atoms": 1.07, "density_g_per_cm3": 11.06, "volume_Å3_per_atom": 11.94, "magnetic_order": "none", "formation_energy_with_spin_orbit_eV_per_atom": -0.669, "band_gap_with_spin_orbit_eV": 0.0, "states_at_fermi_level_with_spin_orbit_per_eV_per_atom": 0.45, "dimensions_of_bonding": 3, "is_polar": false, "nearest_neighbours_Å": {"B–B": 1.9, "Os–B": 2.38, "Nb–B": 2.41}, "neighbours": {"Nb": "6 B (2 at 2.41, 2 at 2.46 and 2 at 2.48 Å), 4 Os (2 at 2.72 and 2 at 2.84 Å) and 7 Nb at 2.93 to 3.44 Å", "Os": "4 B at 2.38 Å, 8 Nb (4 at 2.72 and 4 at 2.84 Å) and 1 Os at 3.02 Å", "B": "1 B at 1.90 Å, 2 Os at 2.38 Å and 6 Nb (2 at 2.41, 2 at 2.46 and 2 at 2.48 Å)"}, "lowest_mixture_of_other_formulas": [{"formula": "NbOsB", "space_group": "Pbam", "share_of_atoms": 0.6, "formation_energy_eV_per_atom": -0.591, "structure_is_from": "the Materials Project"}, {"formula": "NbB", "space_group": "Cmcm", "share_of_atoms": 0.4, "formation_energy_eV_per_atom": -0.851, "structure_is_from": "the Materials Project"}], "energy_above_that_mixture_meV_per_atom": 24}, "structure": {"cell": {"a": 5.899, "c": 6.864}, "sites": [["Nb", "8h", 0.1643, 0.3137, 0], ["Os", "4e", 0, 0, 0.2798], ["B", "8g", 0.114, 0.614, 0.25]], "relaxed_in": "r²SCAN", "before_relaxation": {"source": "a calculated one from the Materials Project", "space_group": "P4/mnc", "cell": {"a": 5.929, "c": 6.898}, "sites": [["Nb", "8h", 0.1643, 0.3144, 0], ["Os", "4e", 0, 0, 0.279], ["B", "8g", 0.1131, 0.6131, 0.25]]}}, "notes_on_the_results": {"notes": ["The relaxed crystal is itself among the listed phases, one from the Materials Project, and the Materials Project or the COD lists a sample in its space group.", "No lower state came from starting with parallel or opposed spins."]}, "run_times": {"relaxation_and_ground_state": ["r²SCAN single point, 7 runs (20 atoms): from 16 s (36 k-points, spin-polarised) to 39 s (150 k-points, spin-polarised, light settings) on 4 vCPUs (AMD EPYC), summing to 3.0 min.", "r²SCAN single point, 4 runs: from 10 s (20 atoms, 150 k-points, spin-polarised, light settings) to 33 s (40 atoms, 75 k-points, spin-polarised, light settings) on 16 vCPUs (AMD EPYC), summing to 86 s.", "r²SCAN relaxation (20 atoms, 192 k-points, 7 steps): 16 s on 16 vCPUs (AMD EPYC).", "r²SCAN single point with band energies (20 atoms, 192 k-points, bands at 100 k-points): 13 s on 16 vCPUs (AMD EPYC).", "r²SCAN single point with density of states (20 atoms, 5×5×5 k-mesh, 10×10×10 k-mesh for the density of states): 14 s on 16 vCPUs (AMD EPYC).", "r²SCAN+SOC single point with density of states (20 atoms, 5×5×5 k-mesh, 10×10×10 k-mesh for the density of states): 53 s on 16 vCPUs (AMD EPYC).", "Together these used 61 vCPU-minutes."]}}